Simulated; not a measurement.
{"formula": "V2WS6", "space_group": "C2/m", "property": "plasma frequency and Fermi velocity", "method": {"name": "r²SCAN+rVV10", "program": "The DFT code and BoltzTraP2 26.3.1", "known_error": "In our tests on 28 metals, its plasma frequencies missed the measured ones by 13% in the median and were mostly too high, most of all in the magnets Fe and FeSn, at 1.7 and 2.6 times the measured."}, "notes": ["BoltzTraP2 interpolated the bands from 3692 irreducible k-points. The sums over the Fermi surface are at 300 K, without spin–orbit coupling. The plasma frequency is Drude's, unscreened. All electrons are taken to have one mean free path λ, which isn't calculated. Correlations that make electrons heavier are left out.", "These are the figures of the magnetic order that is given, and can change much with that order.", "The remaining notes are on the crystal's structure and ground state.", "Without a U, r²SCAN+rVV10 can turn an insulating sulfide or selenide with moments into a metal, as r²SCAN did GaV₄S₈ in our tests, though most such metals had no gap in HSE06 either.", "r²SCAN+rVV10 can give a metal moments that are too large, or that the real one lacks, and can choose the wrong order."], "caution": "Some of these results are doubtful; see the notes after them.", "structure": {"cell": {"a": 15.249, "b": 3.202, "c": 7.059, "beta": 110.01}, "sites": [["V", "4i", 0.3432, 0, 0.6894], ["W", "2a", 0, 0, 0], ["S", "4i", 0.1673, 0, 0.0799], ["S", "4i", 0.1734, 0, 0.5682], ["S", "4i", 0.5013, 0, 0.7452]], "relaxed_in": "r²SCAN+rVV10", "starting_structure": "a calculated one from the Alexandria database"}, "values": {"plasma_frequency_eV": 0.98, "rms_fermi_velocity_1e5_m_per_s": 1.78, "resistivity_times_mean_free_path_1e-16_ohm_m2": 102, "lowest_plasma_frequency_eV": 0.46, "highest_plasma_frequency_eV": 1.42, "resistivity_times_mean_free_path_along_best_axis_1e-16_ohm_m2": 52.2, "resistivity_times_mean_free_path_along_worst_axis_1e-16_ohm_m2": 345}, "ground_state": {"method": "r²SCAN+rVV10", "program": "dft", "energy_above_hull_meV_per_atom": 117, "magnetic_order": "antiferromagnetic"}, "notes_on_the_results": {"notes": ["The plasma frequency is 1.42 eV along b, 0.80 at 25° from the normal to the ab plane and 0.46 at 5° from [10−1], with a root mean square of 0.98. On their own k-mesh, these sums have 0.21 states per eV and atom at the Fermi level.", "The resistivity times λ is 52.2 × 10⁻¹⁶ Ω m² along b, 136 at 27° from the normal to the ab plane and 345 at 6° from [10−1], with a harmonic mean of 102.", "In this method it has few carriers, whose number rests on a slight overlap of the bands, so these figures are only rough."]}, "run_times": {"this_property": ["r²SCAN+rVV10 single point with band energies, 17 runs (18 atoms, 324 k-points, spin-polarised): from 43 s (bands at 320 k-points) to 2.2 min (bands at 444 k-points) on 16 vCPUs, summing to 19 min.", "BoltzTraP2, band interpolation and Boltzmann transport, 4 runs (18 atoms, 18 bands): from 3 s (64 irreducible k-points) to 11 s (1,334 irreducible k-points) on 4 vCPUs (Intel Xeon), summing to 22 s.", "BoltzTraP2, band interpolation and Boltzmann transport (18 atoms, 18 bands, 3,692 irreducible k-points): 35 s on 32 vCPUs (AMD EPYC).", "Together these used 5.5 vCPU-hours."]}}